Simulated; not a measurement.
{"formula": "BeCl2", "space_group": "Ibam", "property": "a structure, formation energy and energy above competing phases from up to four learned potentials", "method": {"name": "a look by learned potentials, starting from the crystal as relaxed in r²SCAN+rVV10", "program": "UPET 0.3.1; MACE 0.3.16; ASE 3.30", "run_in": "the learned potential PET-MAD", "as_run": ["Learned potentials relaxed the crystal again, with its symmetry kept, so the structure and all values here come from their relaxations and not from DFT's. They give no moments and no gap. This is PET-MAD's structure."], "in_general": "Up to four learned potentials, and not DFT, relax the crystal, its elements and its likeliest competing phases: PET-MAD 1.6 and PET-OMATPES, which learned r²SCAN, and PET-OMat and MACE-MPA-0, which learned PBE. The first that suits it gives the values. None has dispersion or tells magnetic orders apart. For nine in ten dense, nonmagnetic crystals, volume was within 1% of r²SCAN's, and energy above competing phases within 25 meV per atom. ASE relaxes each structure, and our own scripts compare their energies. A gas is taken as a solid, with a fixed correction to r²SCAN's gas in the potentials that learned that functional.", "caveats": ["This crystal's bonds form no network in three dimensions. If its parts are held together only weakly, the volume can be far off, since the energy then changes little with the gaps between them and no potential has dispersion."]}, "notes": ["potential | learned from | space group | volume (Å³ per atom) | formation energy (eV per atom) | height above the lowest mixture (meV per atom) | height above the formula's lowest other listed structure (meV per atom)", "Fixed settings of the potentials' relaxations of a crystal and its competing phases, unless a run says otherwise: BFGS moves the atoms and the cell together, in steps of up to 0.15 Å, until the forces are under 0.003 eV/Å or ten energies in a row lie within 0.04 meV per atom. It stops after 300 steps, or fewer in a cell of over 20 atoms, and has then settled only if its energy moved by under 2 meV per atom in the last fifth of those steps."], "caution": "Some of these results are doubtful; see the notes after them.", "values": {"volume_in_a_learned_potential_at_its_own_relaxed_structure_in_Å³_per_atom": 23.15, "formation_energy_in_a_learned_potential_at_its_own_relaxed_structures_in_eV_per_atom": -1.647, "energy_above_competing_phases_in_a_learned_potential_at_its_own_relaxed_structures_in_meV_per_atom": -1575}, "structure": {"cell": {"a": 5.155, "b": 9.693, "c": 5.204}, "sites": [["Be", "4a", 0, 0, 0.25], ["Cl", "8j", 0.2129, 0.1135, 0]], "relaxed_in": "r²SCAN+rVV10", "starting_structure": "a measured one from the Crystallography Open Database"}, "notes_on_the_results": {"notes": ["Learned potentials relaxed the crystal again, with its symmetry kept, so the structure and all values here come from their relaxations and not from DFT's. They give no moments and no gap. This is PET-MAD's structure.", "Relaxed BeCl₂: space group Ibam, 6 atoms in the primitive cell, 23.15 Å³ per atom, 1.91 g/cm³", "{\"group\": \"Ibam\", \"cell\": {\"a\": 5.415, \"b\": 9.798, \"c\": 5.236}, \"sites\": [[\"Be\", \"4a\", 0, 0, 0.25], [\"Cl\", \"8j\", 0.2028, 0.1117, 0]]}", "Neighbours: Be has 4 Cl at 2.03 Å [BeCl₄ tetrahedron, angles 100 to 115°]. Cl has 2 Be at 2.03 Å (80° apart). The shortest Be–Be distance is 2.62 Å.", "The strongest bonds, judged by their lengths, form chains, and the shortest contact between those is Cl–Cl at 3.80 Å.", "PET-MAD | r²SCAN | Ibam | 23.15 | −1.647 | −1575 | 5", "PET-OMATPES | r²SCAN | Ibam | 23.59 | −1.646 | −1574 | 10", "PET-OMat | PBE | Ibam | 28.21 | −1.437 | −1437 | −6", "MACE-MPA-0 | PBE | Ibam | 28.92 | −1.439 | −1439 | −6", "Each potential's energies are on its own scale. It relaxed the elements too, and the listed phases that were likeliest to compete: 3 other structures of this formula. In PET-MAD the energy above these competing phases is −1575 meV per atom, which is the height above the mixture. The crystal lies within 5 meV per atom of the lowest other listed structure in that potential, which counts as a tie.", "In each potential, the lowest mixture is 67% elemental Cl (based on a solid in space group Cmce) and 33% elemental Be (space group P6_3/mmc), by atoms. In PET-MAD and PET-OMATPES, the formula's lowest other listed structure is BeCl₂ (from the Materials Project, space group I4_1/acd). In PET-OMat and MACE-MPA-0, it is BeCl₂ (from the Materials Project, space group I-43m).", "In PET-OMat and MACE-MPA-0, which learned PBE, the volume is at least 19% larger than in PET-MAD and PET-OMATPES, which learned r²SCAN, where about 2% is usual. This crystal's bonds form no network in three dimensions. If its parts are held together only weakly, the volume can be far off, since the energy then changes little with the gaps between them and no potential has dispersion.", "Relaxing the crystal took 23 steps in PET-MAD, 15 steps in PET-OMATPES (from PET-MAD's result), 15 steps in PET-OMat and 16 steps in MACE-MPA-0."]}, "run_times": {"this_calculation": ["The learned potentials MACE-MPA-0, PET-MAD, PET-OMat and PET-OMATPES, relaxation in each, 8 runs: from 16 s (6 atoms) to 57 s (72 atoms) on 4 vCPUs (AMD EPYC), summing to 4.5 min."]}}